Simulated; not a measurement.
{"material": "amorphous SiO₂/largely crystalline HfO₂ with an oxide layer of 50% C and 50% Dy", "family": "dipole layers between amorphous silica and largely crystalline hafnia", "design": {"dopant": "Dy", "codopant": "C", "share": 50}, "added_cations_1e14_per_cm2": {"C": 3.63, "Dy": 3.63}, "method": "Learned potentials made this structure. NEP89 quenched the two films, and PET-MAD relaxed them, and then, with every mass set to 25 u, melted the middle of the stack at 5000 K, held it at 3200 K for 4.5 ps, cooled it to 1400 K in 9 ps and then to 100 K, and relaxed it. r²SCAN in our DFT code at 500 eV (PAW, Γ point, dipole correction) then relaxed it for up to 12 steps, towards 0.12 eV/Å. Atoms tagged 0 stayed where the potentials put them, and those tagged 2 moved as one body. The undoped stacks' and crystalline oxides' values were calculated beforehand in our DFT code, with the same PAW files. A threshold shift is the vacuum step of a blank, which is the same stack with a layer of HfO₂, less this stack's. The learned potential is poor for open 4f shells, so it melted Y in place of Dy, and only the DFT relaxation tells the two apart. There Dy is trivalent, with its 4f electrons held in the core, so their levels are left out of the gap. In trials with C alone, no chain of bonds joined the silica to the hafnia in 12 of 16 cells. The shift of such a cell is that of two separate faces with the oxide between them, and not of a bonded gate stack. About half of the carbon was free CO₂.", "check_against_measurements": "This method missed its check: for six elements, differences between mean shifts were 0.32 V off, where 0.25 was allowed and predicting no change gives 0.44. That supports a large change's direction, and not its size. The other quantities are unchecked. No measured shift was compared for C. Measured with Dy alone, in other stacks: about −0.25 V from a 1 nm cap, of which an unknown share reached the interface (Van Elshocht et al., Journal of Vacuum Science and Technology B 27, 209, 2009).", "limits": "There is no silicon channel, gate metal or fixed charge, and the layer was put at the interface by hand. The potentials have no explicit long-range electrostatics. PET-MAD's energies favour large dipoles more than r²SCAN's do, so it probably exaggerates differences between layers. The slab's free faces can set its gap. The melt's height is fixed by an assumed volume for each oxide, which the added thickness mostly repeats.", "note": "This is one small glass. Its step scatters from glass to glass by 0.6 to 1.2 V, depending on the layer, so only the mean of many is a prediction. A state's shares are as our DFT code divides it among the atoms, and another division would give other shares.", "caution": "Some of these results are doubtful; see the notes after them.", "zero_of_the_shifts": "The blank only adds HfO₂ to HfO₂, which should shift nothing, yet its vacuum step lies 0.26 ± 0.05 V from that of the stack with no layer, for an unknown cause. So the zero of these shifts is unsure by about that much, and those from the blank were mostly more negative than the measured ones.", "threshold_shift_of_all_cells_V": {"mean": -0.302, "standard_error": 0.087, "cells": 124, "mean_from_the_stack_with_no_layer": -0.033}, "r2SCAN": {"vacuum_step_hafnia_less_silica_eV": -0.966, "slab_gap_eV": 3.697, "highest_filled_state_shares": {"O": 0.96, "Si": 0.0, "Hf": 0.01, "Dy": 0.01, "C": 0.01}, "lowest_empty_state_shares": {"O": 0.41, "Si": 0.0, "Hf": 0.59, "Dy": 0.0, "C": 0.0}, "threshold_shift_V": -0.661, "largest_force_left_eV_per_angstrom": 0.075, "dopants": {"C": {"effective_coordination_number": 2.47, "oxygen_bond_angstrom": 1.223, "share_of_its_oxygens_on_Si": 0.0, "share_of_its_oxygens_on_Hf": 0.3}, "Dy": {"effective_coordination_number": 5.45, "oxygen_bond_angstrom": 2.262, "share_of_its_oxygens_on_Si": 0.05, "share_of_its_oxygens_on_Hf": 0.73}}, "Si_O_Si_bridges": 47, "oxygens_on_one_Si": 2, "O_O_bonds": 0}, "structure_from_the_learned_potentials": {"cell_angstrom": [10.5, 10.5, 30.0], "elements": "O O O Si O Si Si Si O O O O O O Si O Si Si O O O O O O Si O Si O O Si Si Si O Si O O O Si Si O O O O O O O O Si O O O Si O Si O O O O O O Si O Si O Si O Si O Si O Si O O O O O O O Hf O O O O O O Hf Hf Hf O Hf O Hf O O Hf O O O O O O O O O O Hf O O Hf O O O O Hf O Hf Hf O O O O Hf O Hf O O Hf O O O Hf Hf O O Hf Hf Hf Hf O Hf Hf O O Hf O O O O O O Dy O C C O O O C O O O Dy C Dy O Dy", "tags": "1010001111111110011110001100010101011111001110111010111000000010011100001121121121221222111112221212112112221122111122222121122111112122222122211111111111111111111111", "positions_angstrom": [[5.83, 7.578, 11.523], [4.009, 0.845, 5.87], [1.246, 1.641, 12.282], [4.506, 9.771, 5.985], [3.148, 3.468, 6.337], [2.521, 4.906, 6.934], [3.497, 4.903, 9.866], [9.06, 2.976, 9.411], [5.258, 10.084, 12.347], [10.212, 5.864, 10.6], [9.334, 2.547, 12.653], [10.27, 9.238, 12.448], [2.374, 5.724, 10.657], [8.771, 7.018, 12.388], [5.305, 1.194, 12.178], [4.399, 2.02, 8.23], [7.486, 9.611, 6.176], [3.967, 1.962, 9.792], [3.786, 1.483, 12.759], [2.928, 0.818, 10.335], [7.679, 9.376, 12.228], [7.993, 0.663, 6.035], [10.472, 0.589, 6.419], [8.596, 8.468, 5.762], [6.25, 9.145, 11.513], [7.53, 6.042, 10.229], [9.773, 7.464, 6.318], [3.448, 8.718, 5.274], [9.188, 4.302, 8.447], [2.554, 0.758, 11.932], [3.411, 1.947, 6.932], [8.866, 6.744, 10.79], [0.634, 7.739, 5.428], [0.232, 2.828, 11.873], [2.069, 1.305, 7.591], [2.283, 9.678, 12.282], [1.229, 7.048, 12.522], [8.865, 8.564, 12.967], [1.041, 5.72, 11.544], [7.903, 3.103, 10.58], [2.666, 6.396, 6.226], [0.243, 10.16, 8.815], [9.045, 8.207, 10.065], [3.242, 3.351, 10.19], [0.843, 4.298, 12.316], [9.349, 5.873, 6.245], [6.084, 9.691, 9.978], [1.14, 8.586, 11.894], [1.105, 8.316, 10.282], [8.902, 1.745, 8.313], [5.307, 1.776, 10.656], [9.834, 4.478, 6.959], [4.98, 5.324, 10.352], [7.788, 2.93, 12.239], [10.446, 2.796, 10.266], [1.863, 9.152, 7.114], [10.144, 7.732, 7.895], [6.03, 9.548, 5.403], [9.42, 3.087, 6.153], [0.948, 4.583, 7.108], [9.185, 1.55, 6.713], [3.348, 5.159, 8.291], [5.992, 6.564, 10.255], [7.209, 9.273, 7.739], [2.166, 7.961, 5.999], [6.741, 1.736, 12.68], [10.387, 8.625, 9.232], [7.304, 4.109, 13.237], [1.078, 0.036, 7.475], [4.611, 9.432, 7.582], [5.838, 8.989, 8.537], [5.655, 7.423, 8.926], [3.079, 0.981, 20.308], [1.53, 9.612, 15.39], [1.729, 4.355, 24.674], [5.784, 9.346, 19.821], [5.765, 6.304, 19.78], [4.168, 0.846, 24.724], [1.919, 9.751, 20.499], [5.519, 4.006, 21.167], [1.764, 2.608, 22.717], [0.45, 7.847, 21.068], [1.728, 0.855, 24.67], [6.981, 7.849, 24.675], [3.81, 6.857, 17.89], [5.606, 4.349, 23.201], [0.358, 4.352, 23.198], [8.274, 6.098, 24.298], [6.62, 7.829, 17.226], [9.969, 2.562, 20.621], [8.141, 7.839, 20.611], [1.723, 6.018, 20.598], [1.088, 6.623, 18.874], [4.171, 4.348, 24.725], [5.605, 0.847, 23.202], [9.419, 0.851, 24.726], [8.775, 9.671, 18.931], [1.766, 9.6, 22.716], [8.163, 5.288, 16.011], [9.422, 4.35, 24.724], [6.846, 1.047, 18.914], [8.383, 3.96, 20.921], [9.737, 2.603, 22.908], [5.673, 2.018, 15.388], [2.385, 4.452, 17.186], [8.272, 9.598, 24.3], [9.742, 9.603, 22.911], [4.489, 2.598, 22.911], [7.589, 9.904, 20.486], [7.026, 4.161, 18.805], [7.016, 6.1, 22.715], [9.74, 6.1, 22.905], [3.076, 4.597, 20.151], [8.771, 4.266, 17.706], [5.554, 1.14, 21.1], [6.857, 3.827, 15.225], [8.271, 2.6, 24.301], [4.491, 9.597, 22.908], [7.017, 9.594, 22.718], [6.98, 4.352, 24.671], [1.73, 7.848, 24.668], [3.75, 2.874, 20.852], [1.767, 6.096, 22.712], [7.566, 5.816, 20.406], [4.688, 2.65, 19.098], [4.491, 6.098, 22.908], [0.355, 0.853, 23.201], [9.594, 2.572, 18.671], [0.534, 0.845, 21.08], [8.924, 6.005, 18.92], [9.839, 7.903, 19.191], [6.862, 2.647, 20.351], [9.422, 7.848, 24.721], [8.378, 1.265, 20.924], [0.358, 7.849, 23.196], [5.609, 7.847, 23.201], [3.022, 6.097, 24.297], [3.021, 2.599, 24.3], [4.171, 7.847, 24.725], [4.532, 7.804, 19.43], [3.022, 9.596, 24.299], [7.014, 2.598, 22.718], [6.978, 0.848, 24.671], [4.769, 0.545, 19.038], [0.184, 4.682, 16.785], [5.653, 7.886, 15.12], [6.813, 0.256, 16.15], [0.512, 4.336, 21.072], [3.427, 9.473, 18.73], [8.072, 2.778, 16.474], [9.761, 6.68, 15.516], [1.571, 6.191, 15.99], [6.143, 7.86, 16.163], [1.437, 5.075, 16.689], [3.062, 7.758, 20.745], [5.432, 4.708, 16.123], [10.259, 0.58, 15.641], [0.628, 10.331, 15.504], [8.922, 8.425, 14.542], [0.88, 9.357, 18.924], [4.794, 0.705, 16.962], [4.622, 4.745, 18.053], [5.771, 1.003, 16.148], [8.466, 0.832, 17.475], [10.161, 7.93, 17.129], [1.959, 8.004, 17.437]]}, "structure_after_r2SCAN": {"cell_angstrom": [10.5, 10.5, 30.0], "elements": "O O O Si O Si Si Si O O O O O O Si O Si Si O O O O O O Si O Si O O Si Si Si O Si O O O Si Si O O O O O O O O Si O O O Si O Si O O O O O O Si O Si O Si O Si O Si O Si O O O O O O O Hf O O O O O O Hf Hf Hf O Hf O Hf O O Hf O O O O O O O O O O Hf O O Hf O O O O Hf O Hf Hf O O O O Hf O Hf O O Hf O O O Hf Hf O O Hf Hf Hf Hf O Hf Hf O O Hf O O O O O O Dy O C C O O O C O O O Dy C Dy O Dy", "tags": "1010001111111110011110001100010101011111001110111010111000000010011100001121121121221222111112221212112112221122111122222121122111112122222122211111111111111111111111", "positions_angstrom": [[5.813, 7.694, 11.53], [4.009, 0.845, 5.87], [1.218, 1.644, 12.286], [4.506, 9.771, 5.985], [3.148, 3.468, 6.337], [2.521, 4.906, 6.934], [3.459, 4.946, 9.877], [9.072, 2.977, 9.4], [5.276, 10.193, 12.358], [10.127, 5.868, 10.711], [9.313, 2.626, 12.638], [10.304, 9.362, 12.272], [2.298, 5.756, 10.623], [8.743, 7.222, 12.44], [5.299, 1.304, 12.191], [4.399, 2.02, 8.23], [7.486, 9.611, 6.176], [3.963, 2.005, 9.789], [3.763, 1.551, 12.746], [2.924, 0.864, 10.325], [7.701, 9.572, 12.018], [7.993, 0.663, 6.035], [10.472, 0.589, 6.419], [8.596, 8.468, 5.762], [6.22, 9.264, 11.47], [7.485, 6.089, 10.333], [9.773, 7.464, 6.318], [3.448, 8.718, 5.274], [9.188, 4.302, 8.447], [2.551, 0.798, 11.919], [3.411, 1.947, 6.932], [8.821, 6.807, 10.868], [0.634, 7.739, 5.428], [0.227, 2.856, 11.875], [2.069, 1.305, 7.591], [2.322, 9.697, 12.226], [1.19, 7.107, 12.519], [8.863, 8.83, 12.846], [1.007, 5.746, 11.57], [7.896, 3.105, 10.527], [2.666, 6.396, 6.226], [0.243, 10.16, 8.815], [9.042, 8.213, 10.051], [3.232, 3.391, 10.189], [0.87, 4.31, 12.328], [9.349, 5.873, 6.245], [5.992, 9.762, 9.938], [1.167, 8.626, 11.824], [1.134, 8.285, 10.227], [8.902, 1.745, 8.313], [5.301, 1.849, 10.658], [9.834, 4.478, 6.959], [4.909, 5.415, 10.415], [7.782, 3.027, 12.18], [10.454, 2.817, 10.265], [1.863, 9.152, 7.114], [10.144, 7.732, 7.895], [6.03, 9.548, 5.403], [9.42, 3.087, 6.153], [0.948, 4.583, 7.108], [9.185, 1.55, 6.713], [3.348, 5.159, 8.291], [5.955, 6.626, 10.306], [7.209, 9.273, 7.739], [2.166, 7.961, 5.999], [6.72, 1.879, 12.684], [10.384, 8.624, 9.225], [7.33, 4.329, 13.01], [1.078, 0.036, 7.475], [4.611, 9.432, 7.582], [5.838, 8.989, 8.537], [5.655, 7.423, 8.926], [3.223, 1.508, 20.07], [1.513, 9.969, 15.081], [1.883, 4.902, 24.392], [5.896, 9.884, 19.564], [5.874, 6.843, 19.469], [4.322, 1.393, 24.442], [2.038, 10.285, 20.215], [5.669, 4.559, 20.882], [1.918, 3.155, 22.435], [0.586, 8.398, 20.788], [1.882, 1.402, 24.388], [7.135, 8.396, 24.393], [3.91, 7.395, 17.612], [5.76, 4.896, 22.919], [0.511, 4.898, 22.916], [8.428, 6.645, 24.016], [6.624, 8.424, 16.958], [10.102, 3.098, 20.347], [8.235, 8.37, 20.339], [1.865, 6.553, 20.319], [1.206, 7.153, 18.605], [4.325, 4.895, 24.443], [5.759, 1.394, 22.92], [9.572, 1.398, 24.444], [8.897, 10.206, 18.674], [1.92, 10.146, 22.434], [8.289, 5.787, 15.754], [9.575, 4.897, 24.442], [6.964, 1.574, 18.637], [8.524, 4.497, 20.629], [9.891, 3.15, 22.626], [5.728, 2.573, 15.225], [2.5, 4.965, 16.966], [8.426, 10.144, 24.018], [9.896, 10.15, 22.629], [4.643, 3.144, 22.629], [7.702, 10.447, 20.218], [7.137, 4.704, 18.545], [7.17, 6.647, 22.433], [9.894, 6.647, 22.623], [3.218, 5.133, 19.893], [8.898, 4.79, 17.463], [5.698, 1.683, 20.826], [6.936, 4.351, 15.028], [8.425, 3.147, 24.019], [4.644, 10.144, 22.626], [7.171, 10.141, 22.435], [7.134, 4.899, 24.389], [1.884, 8.395, 24.386], [3.885, 3.405, 20.586], [1.921, 6.643, 22.43], [7.662, 6.342, 20.136], [4.807, 3.177, 18.83], [4.645, 6.644, 22.626], [0.509, 1.4, 22.919], [9.709, 3.093, 18.403], [0.677, 1.387, 20.793], [9.035, 6.531, 18.666], [9.941, 8.431, 18.925], [6.999, 3.182, 20.07], [9.576, 8.395, 24.439], [8.514, 1.803, 20.643], [0.511, 8.396, 22.914], [5.763, 8.394, 22.919], [3.176, 6.644, 24.015], [3.174, 3.146, 24.017], [4.324, 8.394, 24.443], [4.646, 8.351, 19.138], [3.176, 10.143, 24.017], [7.168, 3.145, 22.436], [7.132, 1.395, 24.389], [4.883, 1.074, 18.782], [0.304, 5.195, 16.549], [5.739, 8.427, 14.811], [6.941, 0.807, 15.861], [0.654, 4.872, 20.788], [3.527, 10.011, 18.472], [8.136, 3.305, 16.272], [9.899, 7.143, 15.283], [1.69, 6.698, 15.755], [6.193, 8.424, 15.872], [1.561, 5.589, 16.458], [3.202, 8.28, 20.471], [5.532, 5.277, 15.89], [10.28, 0.982, 15.366], [0.615, 10.696, 15.216], [8.921, 8.889, 14.417], [0.994, 9.881, 18.642], [4.916, 1.129, 16.709], [4.748, 5.3, 17.836], [5.878, 1.514, 15.914], [8.584, 1.361, 17.215], [10.259, 8.436, 16.873], [2.064, 8.535, 17.172]]}, "notes_on_the_results": {"known_limit": "Where our DFT code holds a lanthanide's 4f shell in the core, it uses pslibrary's PAW files with an added f projector. That projector was set by agreement with VASP, so a repeat in VASP isn't wholly independent. "}, "run_times": ["melt and quench of 2 cells with the learned potential PET-MAD, 64 runs (166 atoms): 3,417 to 6,874 s each on 4 vCPUs (AMD EPYC, Intel Xeon).", "r²SCAN relaxation in our DFT code, 124 runs (166 atoms): 164 to 922 s each on 16 vCPUs (AMD EPYC, Intel Xeon).", "HSE06 single point in our DFT code, 4 runs (166 atoms): 474 to 797 s each on 16 vCPUs (AMD EPYC, Intel Xeon)."]}